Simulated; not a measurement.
{"formula": "La8RhIr3Au4", "space_group": "R-3m", "property": "orbital make-up of the electronic states", "method": {"name": "r²SCAN, with Löwdin's projections of the states", "program": "our DFT code", "known_error": "In our tests on 61 crystals, our DFT code and VASP agreed within 0.05 eV on a centre and 1 point on a share nine times in ten, but another choice of orbitals often changes a share by 10 to 60% of itself, and typically moves a centre by 0.1 eV, or by 0.3 for an early metal's d and 0.7 for a metal's p."}, "notes": ["Our DFT code projects the states on free atoms' orbitals, made orthogonal by Löwdin's method, and our own script averages over energy, so counts and shares are approximate.", "A shell's centre is the mean energy of the middle 80% of its filled states, over all its element's atoms, and its marks are the means around their 10% and 90% points. Its count includes its share of the bonds, so a formally empty shell has one too.", "Energies are from the Fermi level, and states are counted down to −12 eV, or −17 for La 5d. A shell may have gaps between its marks, so its centre is a mean and needn't be a level. Weight in a distant band can pull a mark far out, and the centre too.", "Densities of states are of both spins, and are converged to about 5%, except beside narrow peaks and in dips. Those at the Fermi level are averaged over about 0.1 eV, so beside a steep edge they take in its tail.", "The rest of the states lies in shells that aren't named, such as most elements' outer s, or in no orbital, as between the atoms. Most metals' empty p shells aren't projected on, so their neighbours' counts and shares take in part of that weight.", "The d shell of La is wide enough to take in part of the neighbours' states, so its weight in the filled states and at the Fermi level can be too high.", "The f shell of La is empty in the free atom, so its count is mixed in from other states, and its weight in the filled states and at the Fermi level depends much on the projection.", "These states are calculated without spin–orbit coupling, which would split Au 5d and Ir 5d."], "structure": {"cell": {"a": 8.462, "c": 21.608}, "sites": [["La", "6c", 0, 0, 0.2609], ["La", "18h", 0.1661, 0.8339, 0.5941], ["Rh", "3a", 0, 0, 0], ["Ir", "9e", 0.5, 0, 0], ["Au", "3b", 0, 0, 0.5], ["Au", "9d", 0.5, 0, 0.5]], "relaxed_in": "r²SCAN", "starting_structure": "a calculated one from the Alexandria database"}, "values": {"filled_shells": {"La 5d": {"electrons_per_atom": 2.1, "centre_eV": -2.51, "lower_mark_eV": -4.8, "upper_mark_eV": -0.4}, "La 4f": {"electrons_per_atom": 0.2, "centre_eV": -2.19, "lower_mark_eV": -3.9, "upper_mark_eV": -0.4}, "Rh 4d": {"electrons_per_atom": 8.4, "centre_eV": -2.34, "lower_mark_eV": -3.0, "upper_mark_eV": -2.0}, "Ir 5d": {"electrons_per_atom": 8.1, "centre_eV": -2.51, "lower_mark_eV": -3.2, "upper_mark_eV": -2.0}, "Au 5d": {"electrons_per_atom": 9.6, "centre_eV": -4.92, "lower_mark_eV": -5.1, "upper_mark_eV": -4.5}}, "states_at_the_fermi_level_per_eV_per_atom": 0.43, "mean_states_per_eV_per_atom_in_ranges_from_the_fermi_level": {"−1.5 to 0 eV": 0.33, "−0.3 to 0 eV": 0.42, "0 to 0.3 eV": 0.54, "0 to 1.5 eV": 1.01}, "shares_at_the_fermi_level_percent": {"La 5d": 56, "La 4f": 6, "Ir 5d": 3, "Au 5d": 2, "Rh 4d": 1, "the rest": 32}, "states_at_the_fermi_level_per_eV_per_atom_of_its_element": {"La 5d": 0.48, "La 4f": 0.054, "Rh 4d": 0.076, "Ir 5d": 0.078, "Au 5d": 0.026}}, "ground_state": {"method": "r²SCAN", "program": "our DFT code", "energy_above_hull_meV_per_atom": 39, "magnetic_order": "none"}, "notes_on_the_results": {"notes": ["Within 1.5 eV of the Fermi level the density of states, per eV and atom and averaged over about 0.1 eV, is highest (2.01) at +1.15 eV. It stays above half of that from +0.88 to +1.43 eV. Within 1.5 eV of the Fermi level it is lowest (0.057) at −1.45 eV."]}, "run_times": {"this_property": ["Our DFT code, r²SCAN single point with density of states (16 atoms, 5×5×5 k-mesh, 10×10×10 k-mesh for the density of states): 55 s on 16 vCPUs (Intel Xeon)."]}}